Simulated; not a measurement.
{"formula": "La2Rh4As3P", "space_group": "P-4m2", "property": "plasma frequency and Fermi velocity", "method": {"name": "r²SCAN", "program": "The DFT code and BoltzTraP2 26.3.1", "known_error": "In our tests on 28 metals, its plasma frequencies missed the measured ones by 13% in the median and were mostly too high, most of all in the magnets Fe and FeSn, at 1.7 and 2.6 times the measured."}, "notes": ["BoltzTraP2 interpolated the bands from 2640 irreducible k-points. The sums over the Fermi surface are at 300 K, without spin–orbit coupling. The plasma frequency is Drude's, unscreened. All electrons are taken to have one mean free path λ, which isn't calculated. Correlations that make electrons heavier are left out.", "These are the figures of the magnetic order that is given, and can change much with that order."], "caution": "The crystal's structure or ground state is in some doubt; see the notes after the results.", "values": {"plasma_frequency_eV": 3.38, "rms_fermi_velocity_1e5_m_per_s": 3.77, "resistivity_times_mean_free_path_1e-16_ohm_m2": 17.8, "lowest_plasma_frequency_eV": 2.04, "highest_plasma_frequency_eV": 3.88, "resistivity_times_mean_free_path_along_best_axis_1e-16_ohm_m2": 13.7, "resistivity_times_mean_free_path_along_worst_axis_1e-16_ohm_m2": 44.3}, "structure": {"cell": {"a": 4.318, "c": 9.783}, "sites": [["La", "2g", 0, 0.5, 0.2594], ["Rh", "1a", 0, 0, 0], ["Rh", "1b", 0.5, 0.5, 0], ["Rh", "2g", 0, 0.5, 0.6074], ["As", "1c", 0.5, 0.5, 0.5], ["As", "2g", 0, 0.5, 0.8634], ["P", "1d", 0, 0, 0.5]], "relaxed_in": "r²SCAN", "starting_structure": "a calculated one from the Alexandria database"}, "ground_state": {"method": "r²SCAN", "program": "dft", "energy_above_hull_meV_per_atom": 43, "magnetic_order": "antiferromagnetic", "kind_of_order_is_decided_in_this_method": false}, "notes_on_the_results": {"notes": ["The plasma frequency is 3.88 eV in the ab plane and 2.04 along c, with a root mean square of 3.38. On their own k-mesh, these sums have 0.56 states per eV and atom at the Fermi level.", "The resistivity times λ is 13.7 × 10⁻¹⁶ Ω m² in the ab plane and 44.3 along c, with a harmonic mean of 17.8.", "The remaining notes are on the crystal's structure and ground state.", "The magnetic order is undecided, since the lowest states are too close to rank with confidence. DFT often gives a metal weak moments that the real one lacks, so this one's may not be real."]}, "run_times": {"this_property": ["r²SCAN single point with band energies, 21 runs (20 atoms, 256 k-points, spin-polarised): from 61 s (bands at 40 k-points) to 4.7 min (bands at 320 k-points) on 16 vCPUs (AMD EPYC), summing to 72 min.", "BoltzTraP2, band interpolation and Boltzmann transport, 6 runs (20 atoms, 26 bands): from 3 s (40 irreducible k-points) to 70 s (2,640 irreducible k-points) on 4 vCPUs (AMD EPYC), summing to 1.8 min.", "Together these used 19 vCPU-hours."]}}